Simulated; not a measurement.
{"material": "amorphous Ta₅₉Nb₄₁ oxide", "nominal_atomic_percent": {"Nb": 11.71, "O": 71.43, "Ta": 16.86}, "how_its_cells_were_made": "The learned potential PET-MAD-S 1.6 cooled 6 melts of about 98 atoms (starting temperature 4100 to 4300 K) at 89 to 95 K/ps, with its pressure corrected to DFT's, to 45% of their starting temperature, and then to 300 K in a few ps. VASP, in r²SCAN+rVV10 without spin, then relaxed each glass's atoms and volume at 0 K. Springs kept the hot anions from pairing. So fast a quench leaves more disorder than a real glass has, and the composition may really crystallise or unmix.", "cell": "Number 5 of 6. One cell's values scatter about the glass's.", "atoms_in_the_cell": {"Nb": 11, "O": 70, "Ta": 17}, "structure": {"method": "A learned potential's quench, last relaxed in r²SCAN+rVV10 by our DFT code.", "cubic_cell_side_angstrom": 11.22, "positions_angstrom": {"Nb": [[2.94, 4.84, 4.46], [10.75, 0.15, 3.47], [11.03, 7.0, 0.11], [4.64, 0.62, 6.48], [8.18, 3.84, 5.47], [7.57, 7.33, 3.91], [6.53, 9.4, 10.33], [2.16, 9.65, 1.32], [9.02, 0.69, 0.14], [1.44, 4.08, 1.68], [9.56, 3.84, 1.9]], "O": [[8.22, 6.7, 9.52], [3.36, 8.17, 0.97], [1.22, 2.89, 6.08], [3.78, 5.37, 6.08], [3.1, 6.83, 8.35], [2.65, 9.04, 6.49], [3.14, 8.89, 3.36], [2.6, 3.77, 8.15], [5.39, 1.71, 7.93], [8.51, 8.78, 6.88], [10.28, 7.01, 7.03], [6.3, 4.2, 5.19], [7.6, 2.21, 4.64], [8.08, 3.49, 7.36], [5.64, 5.28, 7.77], [9.45, 5.25, 0.65], [10.8, 2.03, 3.5], [6.32, 10.89, 6.06], [10.55, 11.19, 10.61], [7.61, 10.77, 0.24], [8.01, 9.3, 9.25], [5.51, 6.82, 4.13], [3.86, 10.71, 4.85], [11.01, 2.57, 8.29], [5.26, 8.52, 9.24], [4.23, 4.96, 10.18], [5.95, 3.2, 2.01], [0.78, 8.63, 0.24], [7.57, 6.68, 2.2], [4.35, 3.98, 3.75], [4.85, 5.86, 1.5], [10.78, 6.74, 9.58], [0.75, 8.14, 4.86], [9.83, 0.03, 1.9], [7.44, 9.11, 4.37], [6.78, 4.92, 0.02], [2.81, 1.56, 9.44], [0.94, 10.08, 2.73], [11.01, 4.6, 2.97], [5.56, 8.88, 2.51], [2.81, 1.09, 6.75], [8.68, 1.66, 9.63], [10.67, 9.16, 8.87], [8.76, 2.31, 1.14], [1.08, 5.76, 0.9], [9.45, 10.75, 4.63], [8.44, 4.17, 3.31], [9.5, 7.22, 4.09], [6.58, 7.93, 0.22], [2.86, 6.27, 3.28], [5.21, 2.48, 10.67], [5.23, 10.85, 10.51], [4.76, 2.0, 5.23], [1.89, 10.89, 11.21], [1.82, 3.46, 3.59], [7.56, 6.27, 5.62], [0.18, 3.04, 0.92], [8.8, 0.39, 7.13], [3.61, 10.95, 1.83], [9.83, 2.54, 5.83], [0.94, 11.08, 4.98], [1.02, 5.34, 5.21], [5.84, 0.76, 3.2], [0.88, 0.27, 8.3], [5.1, 7.82, 6.7], [4.3, 10.61, 8.02], [9.39, 7.75, 0.53], [9.87, 4.88, 5.36], [2.32, 9.19, 9.23], [3.18, 3.71, 1.1]], "Ta": [[0.02, 3.48, 4.82], [10.83, 6.69, 5.31], [3.73, 8.71, 8.09], [4.31, 7.33, 2.43], [9.25, 2.07, 7.88], [5.65, 6.19, 6.07], [4.77, 10.47, 3.16], [0.78, 10.29, 9.67], [7.83, 6.45, 0.2], [1.66, 2.09, 7.85], [2.02, 9.58, 4.84], [5.89, 2.67, 3.85], [9.32, 7.93, 8.51], [4.6, 1.12, 9.55], [3.84, 5.16, 8.41], [5.07, 4.08, 0.55], [8.09, 10.29, 5.91]]}}, "density": {"method": "The volume that VASP's r²SCAN+rVV10 gave after the learned potential's quench.", "known_error": "It was 4% from the measured density (root mean square) in 45 oxide glasses and dense films.", "g_per_cm3": 6.13}, "thermal_conductivity": {"method": "Calculated by the harmonic theory of Allen and Feldman, in r²SCAN+rVV10 without spin, by our plane-wave PAW DFT code. That relaxed the cell's atoms again at its volume, to 0.003 eV/Å, and found its force constants by perturbation theory, at 500 eV and Γ. They were interpolated to 4×4×4 wavevectors, with the long-ranged forces of the Born charges. A mode's diffusivity sums its couplings to the others by the heat flux, and we gave that sum's delta function a Gaussian's standard deviation of 1.1 meV, which is four spacings of the lower half of the modes. The modes have Bose–Einstein statistics, and the structure is frozen at every temperature. Anharmonicity, the long free paths of sound waves, any electrons' heat and a film's interfaces are left out.", "known_error": "It usually reads low, and it failed its check on films. For about 55 bulk oxide glasses at room temperature, it gave a median 0.8 of the measured value, and 0.65 to 1.1 for eight in ten. About a quarter of those were measured as diffusivities, which we multiplied by our own heat capacities. For 19 oxide and nitride films the median was 0.8 too, but that range was 0.5 to 1.6, and it predicted the changes between one laboratory's films no better than assuming none. In–Zn and In–Ga–Zn oxides read 0.45 to 0.75, and no oxide of Hf or Zr could be checked. Other temperatures are nearly unchecked, and the cold values can be much lower still, as Si₃N₄'s was at 100 K.", "at_300_k_w_per_m_k": 0.734, "along_x_y_and_z_at_300_k_w_per_m_k": [0.83, 0.668, 0.704], "by_temperature_w_per_m_k": {"100 K": 0.406, "150 K": 0.539, "200 K": 0.627, "250 K": 0.689, "300 K": 0.734, "400 K": 0.792, "500 K": 0.826, "600 K": 0.847}}, "dielectric_response": {"method": "Perturbation theory in r²SCAN+rVV10 by our DFT code, on a shifted 2×2×2 mesh, with the ions' part from the harmonic modes at Γ. One soft mode can dominate that part in a cell.", "known_error": "These weren't themselves checked against measurements. In 356 oxide cells both constants were a median 2% above those of a method in VASP, whose static constant erred by about 25% against measured oxides. That one was 1.6 to 1.8 times too high for five of nine films with much La or Zr, and only 0.4 to 0.6 of the four highest measured constants, those of Nb₂O₅, SrTa₂O₆, LaLuO₃ and a bismuth borate.", "electronic_dielectric_constant": 4.38, "static_dielectric_constant": 22.3, "mean_born_charges_e": {"Nb": 6.02, "O": -2.55, "Ta": 6.61}}, "run_times": ["r²SCAN+rVV10 relaxation, perturbation theory with a field and Allen–Feldman sums in our DFT code (98 atoms): 533 s on 16 vCPUs (AMD EPYC)."]}